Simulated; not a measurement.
{"formula": "CuCo5Se8", "space_group": "F-43m", "property": "Bader charges", "method": {"name": "r²SCAN, with Bader's analysis of the density", "program": "our DFT code", "known_error": "In our tests on over 100 crystals, our DFT code's and VASP's mean charges of an element differed by 0.01 e in the median, and by about 0.3 e at most, in perchlorates, where our DFT code's match a calculation with all the electrons."}, "notes": ["Sites are numbered by element in the order of the structure's list, and are given only where an element's atoms differ by 0.05 e or more.", "A Bader charge is not an oxidation state: in a salt it's usually smaller, and in an alloy it also counts how the atoms share the space.", "Our own script averages the atoms' charges, and gives any maximum of the density on a bond between two like atoms of a non-metal or metalloid to those atoms.", "Electrons between the atoms, as in an electride, count as an atom's unless the density has a maximum there.", "The remaining notes are on the crystal's structure and ground state.", "Without a U, r²SCAN can turn an insulating sulfide or selenide with moments into a metal, as r²SCAN did GaV₄S₈ in our tests, though most such metals had no gap in HSE06 either.", "r²SCAN can give a metal moments that are too large, or that the real one lacks, and can choose the wrong order."], "caution": "The crystal's structure or ground state is in some doubt; see the notes after the results.", "values": {"mean_charges_e": {"Cu": 0.44, "Co": 0.61, "Se": -0.43}, "charges_of_unlike_sites_e": {"Co1": 0.68, "Co2": 0.59, "Se1": -0.47, "Se2": -0.4}, "mean_basin_volumes_Å3": {"Cu": 14.8, "Co": 11.0, "Se": 22.2}}, "structure": {"cell": {"a": 9.963}, "sites": [["Cu", "4a", 0, 0, 0], ["Co", "4c", 0.25, 0.25, 0.25], ["Co", "16e", 0.6259, 0.6259, 0.6259], ["Se", "16e", 0.3861, 0.3861, 0.3861], ["Se", "16e", 0.8627, 0.8627, 0.8627]], "relaxed_in": "r²SCAN", "starting_structure": "a calculated one, made by putting other elements into a structure from the Materials Project or the Crystallography Open Database and relaxing it with the learned potential PET-OMat"}, "ground_state": {"method": "r²SCAN", "program": "our DFT code", "energy_above_hull_meV_per_atom": 0, "magnetic_order": "ferromagnetic"}, "notes_on_the_results": {"notes": ["The remaining notes are on the crystal's structure and ground state.", "The Co ions lie on a symmetry axis and, by a rough count from the net moment, may have their d level partly filled. Uniform strains that split it led to no clearly lower state, but no run started from a Jahn–Teller distortion that alternates from ion to ion. So r²SCAN could have missed a gap that needs such a distortion, or an order of the orbitals or charges."]}, "run_times": {"this_property": ["Our DFT code, r²SCAN single point with Bader charges (14 atoms, 8×8×8 k-mesh, spin-polarised): 50 s on 16 vCPUs (AMD EPYC)."]}}